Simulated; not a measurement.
{"formula": "TiVSe2I2", "space_group": "Imm2", "property": "magnetic ground state among collinear orders", "method": {"name": "r²SCAN+rVV10", "program": "dft", "known_error": "On insulators without a U in our tests, it told rightly whether a magnet has a net moment or is an antiferromagnet in 124 of 135, missed measured ordered moments by 0.4 μB on average, and gave an order to 9 of 22 that really have none. Its competing phases and elements may have used any of our builds. Put on one zero, their energies agreed within 0.13 meV per atom in nine of ten, but about one magnetic run in fifty ended in another state."}, "notes": ["The moments are spins alone, and a site's is that within a sphere whose radius is about 0.4 of its atom's shortest bond.", "A label such as Se1 counts that element's sites, in the structure's order.", "The values with spin–orbit coupling rest on a further run, with no atom moved and the spins started along c. All the others leave it out.", "Without a U, the gap in r²SCAN+rVV10 of a compound with moments on an open d shell can be several times too narrow."], "caution": "Some of these results are doubtful; see the notes after them.", "values": {"magnetic_order": "ferromagnetic", "kind_of_order_is_decided_in_this_method": true, "net_moment_μB_per_formula_unit": 3.0, "magnetisation_T": 0.22, "site_moments_μB": {"Ti": 0.68, "V": 2.0, "Se1": -0.06, "Se2": -0.09, "I1": -0.03, "I2": -0.05}, "with_spin_orbit": {"sizes_of_spin_moments_μB": {"Ti": 0.68, "V": 2.0}, "net_spin_moment_μB_per_formula_unit": 3.0}, "without_it_on_the_same_k_points": {"sizes_of_spin_moments_μB": {"Ti": 0.68, "V": 2.0}, "net_spin_moment_μB_per_formula_unit": 3.0}, "list_of_orders": [{"order": "parallel spins", "energy_meV_per_magnetic_atom": 0}, {"order": "spins opposed in none of the Ti–V pairs at 3.25 Å, none of the V–V pairs at 4.38 Å and 1/4 of the Ti–V pairs at 4.41 Å", "energy_meV_per_magnetic_atom": 1.8}, {"order": "spins opposed in none of the Ti–V pairs at 3.25 Å, none of the V–V pairs at 4.38 Å and half of the Ti–V pairs at 4.41 Å", "energy_meV_per_magnetic_atom": 3.6}, {"order": "Ti opposed to V (spins opposed in all of the Ti–V pairs at 3.25 Å, none of the V–V pairs at 4.38 Å and all of the Ti–V pairs at 4.41 Å) (0.2 μB on Ti)", "energy_meV_per_magnetic_atom": 25}]}, "structure": {"cell": {"a": 7.6, "b": 7.67, "c": 10.869}, "sites": [["Ti", "4d", 0, 0.2062, 0], ["V", "4c", 0.2116, 0, 0.2152], ["Se", "4c", 0.2484, 0, 0.9803], ["Se", "4d", 0, 0.25, 0.2248], ["I", "4c", 0.2502, 0, 0.4758], ["I", "4d", 0, 0.2572, 0.7295]], "relaxed_in": "r²SCAN+rVV10", "starting_structure": "a calculated one, made by putting other elements into a structure from the Materials Project or the Crystallography Open Database and relaxing it with the learned potential PET-OMat"}, "ground_state": {"method": "r²SCAN+rVV10", "program": "dft", "energy_above_hull_meV_per_atom": 16}, "notes_on_the_results": {"notes": ["By their coarse meshes of k-points, the list's energies can be several meV off.", "This is the lowest state found from 15 collinear starts. The list's distances and energies, per Ti or V atom, are from rougher runs with fewer k-points, on the structure relaxed from parallel spins. An order that turns over less often, as with two layers up and two down, or unevenly, as with one spin in four, lies closer to parallel spins, at +1.8 meV per Ti or V atom in the rougher runs, but isn't counted as the best other state. The list leaves out further states, from +3.8 up."]}}